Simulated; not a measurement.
{"formula": "TiIrAs", "space_group": "F-43m", "property": "Raman spectrum", "method": {"name": "harmonic modes at Γ, from force constants, Born charges and Raman tensors by perturbation theory in r²SCAN, with Placzek's formula for a powder's areas at 532 nm and 300 K, off resonance", "program": "The DFT code, with our own scripts for the modes, their symmetries and their areas", "known_error": "In our tests on 40 insulators, half of 110 measured Raman lines were met within 1.4%, and nine in ten within 7%; the line of largest area was the one that is measured strongest in 8 of 10 crystals (whose spectra we took from memory), and no efficiency was set against a measured one."}, "notes": ["Strongest means of largest area. Widths aren't calculated, and a narrow line may stand taller.", "Only a few kinds of bond are examined in naming a mode's motion, so it may also stretch others.", "Stability away from Γ wasn't calculated.", "The values leave out spin–orbit coupling.", "The remaining notes are on the crystal's structure and ground state.", "The gap in r²SCAN is typically 20 to 30% too narrow, by our tests.", "With spin–orbit coupling a gap in r²SCAN is usually too narrow, so it needn't be nearer the real one than the gap without."], "caution": "Some of these results are doubtful; see the notes after them.", "values": {"lines_allowed_by_symmetry": 2, "strongest_line_cm-1": 257, "strongest_line_percent_of_area": 65, "strongest_line_efficiency_1e-9_per_cm_per_sr": 5200, "total_efficiency_1e-9_per_cm_per_sr": 7900, "lines": [{"frequency_cm-1": 201, "symmetry": "T2", "area_percent_of_strongest": 53, "kinetic_energy_and_motion": "As 72%, Ir 28%; stretches Ir–As"}, {"frequency_cm-1": 257, "symmetry": "T2", "area_percent_of_strongest": 100, "kinetic_energy_and_motion": "Ti 85%"}], "optical_modes_by_where_symmetry_allows_them": {"Raman and infrared": "2T2"}, "mean_electronic_permittivity": 16.93}, "structure": {"cell": {"a": 5.901}, "sites": [["Ti", "4a", 0, 0, 0], ["Ir", "4c", 0.25, 0.25, 0.25], ["As", "4b", 0.5, 0.5, 0.5]], "relaxed_in": "r²SCAN", "starting_structure": "a calculated one from the Open Quantum Materials Database"}, "ground_state": {"method": "r²SCAN", "program": "dft", "energy_above_hull_meV_per_atom": 0, "magnetic_order": "none"}, "notes_on_the_results": {"notes": ["With a least direct gap of only 1.13 eV in r²SCAN, the Raman strengths are rough, and in our test a gap of 1.2 eV gave ZnO the wrong strongest line. They grow fast as a gap narrows, so any error in the gap shows in them, and a laser of 2.33 eV that is near the real gap, or above it, gives other strengths, by resonance.", "Polar modes are given at their transverse frequencies, with only the Raman area that is scattered within about 15 cm⁻¹ of those. Their longitudinal and oblique waves scatter at other frequencies, up to 290 cm⁻¹, and are left out of the lines, the total and the shares."]}, "run_times": {"this_property": ["r²SCAN DFPT Γ-point phonons, permittivity and Born charges with their ground state (3 atoms, 432 k-points, further k-points of its own for the field's response): 19 s on 4 vCPUs (AMD EPYC).", "r²SCAN DFPT Raman tensors and χ⁽²⁾ with their ground state (3 atoms, 6×6×6 k-mesh, 9×9×9 k-mesh for the density and further k-points of its own for the field's response): 21 s on 16 vCPUs (Intel Xeon).", "Together these used 6.9 vCPU-minutes."]}}